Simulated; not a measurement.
{"formula": "Rb3Ag2CaBr9", "space_group": "P-3m1", "property": "plasma frequency and Fermi velocity", "method": {"name": "r²SCAN+rVV10", "program": "The DFT code and BoltzTraP2 26.3.1", "known_error": "In our tests on 28 metals, its plasma frequencies missed the measured ones by 13% in the median and were mostly too high, most of all in the magnets Fe and FeSn, at 1.7 and 2.6 times the measured."}, "notes": ["BoltzTraP2 interpolated the bands from 131 irreducible k-points. The sums over the Fermi surface are at 300 K, without spin–orbit coupling. The plasma frequency is Drude's, unscreened. All electrons are taken to have one mean free path λ, which isn't calculated. Correlations that make electrons heavier are left out."], "caution": "The crystal's structure or ground state is in some doubt; see the notes after the results.", "values": {"plasma_frequency_eV": 1.02, "rms_fermi_velocity_1e5_m_per_s": 2.39, "resistivity_times_mean_free_path_1e-16_ohm_m2": 121, "lowest_plasma_frequency_eV": 0.66, "highest_plasma_frequency_eV": 1.16, "resistivity_times_mean_free_path_along_best_axis_1e-16_ohm_m2": 97.3, "resistivity_times_mean_free_path_along_worst_axis_1e-16_ohm_m2": 231}, "structure": {"cell": {"a": 7.664, "c": 9.461}, "sites": [["Rb", "1a", 0, 0, 0], ["Rb", "2d", "1/3", "2/3", 0.3354], ["Ag", "2d", "1/3", "2/3", 0.8436], ["Ca", "1b", 0, 0, 0.5], ["Br", "3e", 0.5, 0, 0], ["Br", "6i", 0.1699, 0.8301, 0.6753]], "relaxed_in": "r²SCAN+rVV10", "starting_structure": "a calculated one from the Alexandria database"}, "ground_state": {"method": "r²SCAN+rVV10", "program": "dft", "energy_above_hull_meV_per_atom": 55, "magnetic_order": "none"}, "notes_on_the_results": {"notes": ["The plasma frequency is 1.16 eV in the ab plane and 0.66 along c, with a root mean square of 1.02. On their own k-mesh, these sums have 0.23 states per eV and atom at the Fermi level.", "The resistivity times λ is 97.3 × 10⁻¹⁶ Ω m² in the ab plane and 231 along c, with a harmonic mean of 121.", "The remaining notes are on the crystal's structure and ground state.", "The ground state's Fermi level lies about 0.2 eV below a gap of about 3.3 eV, with 2 holes between them for every 15 atoms.", "By the formula's charges, there are holes on its Ag or its anions, which r²SCAN+rVV10 may spread too far. So the real crystal may have moments or a gap, as most other salts with such holes do in our calculations."]}, "run_times": {"this_property": ["r²SCAN+rVV10 single point with band energies, 5 runs (15 atoms, 5×5×5 k-mesh): from 15 s (bands at 24 k-points) to 45 s (bands at 320 k-points) on 16 vCPUs (Intel Xeon), summing to 2.2 min.", "BoltzTraP2, band interpolation and Boltzmann transport, 3 runs (15 atoms, 2 bands): from 3 s (131 irreducible k-points) to 4 s (60 irreducible k-points) on 4 vCPUs (AMD EPYC), summing to 11 s.", "Together these used 37 vCPU-minutes."]}}